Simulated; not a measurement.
{"formula": "CaRhIn5", "space_group": "P4/mmm", "property": "plasma frequency and Fermi velocity", "method": {"name": "r²SCAN", "program": "The DFT code and BoltzTraP2 26.3.1", "known_error": "In our tests on 28 metals, its plasma frequencies missed the measured ones by 13% in the median and were mostly too high, most of all in the magnets Fe and FeSn, at 1.7 and 2.6 times the measured."}, "notes": ["BoltzTraP2 interpolated the bands from 784 irreducible k-points. The sums over the Fermi surface are at 300 K, without spin–orbit coupling. The plasma frequency is Drude's, unscreened. All electrons are taken to have one mean free path λ, which isn't calculated. Correlations that make electrons heavier are left out."], "values": {"plasma_frequency_eV": 5.01, "rms_fermi_velocity_1e5_m_per_s": 8.16, "resistivity_times_mean_free_path_1e-16_ohm_m2": 17.1, "lowest_plasma_frequency_eV": 4.56, "highest_plasma_frequency_eV": 5.22, "resistivity_times_mean_free_path_along_best_axis_1e-16_ohm_m2": 15.9, "resistivity_times_mean_free_path_along_worst_axis_1e-16_ohm_m2": 20.1}, "structure": {"cell": {"a": 4.648, "c": 7.527}, "sites": [["Ca", "1a", 0, 0, 0], ["Rh", "1b", 0, 0, 0.5], ["In", "1c", 0.5, 0.5, 0], ["In", "4i", 0, 0.5, 0.3025]], "relaxed_in": "r²SCAN", "starting_structure": "a calculated one from the Open Quantum Materials Database"}, "ground_state": {"method": "r²SCAN", "program": "dft", "energy_above_hull_meV_per_atom": 10, "magnetic_order": "none"}, "notes_on_the_results": {"notes": ["The plasma frequency is 5.22 eV in the ab plane and 4.56 along c, with a root mean square of 5.01. On their own k-mesh, these sums have 0.33 states per eV and atom at the Fermi level.", "The resistivity times λ is 15.9 × 10⁻¹⁶ Ω m² in the ab plane and 20.1 along c, with a harmonic mean of 17.1."]}, "run_times": {"this_property": ["r²SCAN single point with band energies, 2 runs (7 atoms, 294 k-points): 7 s (bands at 56 k-points) and 15 s (bands at 128 k-points) on 4 vCPUs (AMD EPYC).", "r²SCAN single point with band energies, 5 runs (7 atoms, 294 k-points): from 8 s (bands at 315 k-points) to 13 s (bands at 320 k-points) on 16 vCPUs (AMD EPYC), summing to 53 s.", "BoltzTraP2, band interpolation and Boltzmann transport, 4 runs (7 atoms, 4 bands): from 9 s (56 irreducible k-points) to 14 s (784 irreducible k-points) on 4 vCPUs (AMD EPYC), summing to 45 s.", "Together these used 19 vCPU-minutes."]}}